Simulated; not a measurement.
{"formula": "AgBiMoO5", "space_group": "C2/c", "property": "relaxed structure and formation energy", "method": {"name": "r²SCAN", "program": "dft", "known_error": "On oxides and halides in our tests, it missed measured formation enthalpies by 0.07 eV per atom and volumes by 1% on average. Its competing phases and elements may have used any of our builds. Put on one zero, their energies agreed within 0.13 meV per atom in nine of ten, but about one magnetic run in fifty ended in another state."}, "notes": ["A learned potential took the relaxation's first steps, and DFT finished it. No distortion of lower symmetry was looked for, except any that an order of spins or orbitals brings, so the crystal may be unstable against one.", "The values with spin–orbit coupling rest on a further run, with no atom moved. All the others leave it out. In our tests on four compounds of Pb, formation energies lay 0.12 eV per atom below measured enthalpies on average without the coupling, and 0.03 below with it.", "The hull is built from a list of measured and predicted phases of these elements, in the same method. Most of those were relaxed by a learned potential and then loosely by DFT, which in a few left the potential's cell as it was.", "In our tests the cohesive energies of 22 transition metals missed by 0.4 eV per atom on average, and a compound carries its elements' errors in proportion.", "Without spin–orbit coupling, which lowers free atoms of Tl, Pb, Bi and Po, the cohesive energy is too high.", "A label such as O1 counts that element's sites, in the structure's order.", "The formation energy is relative to fcc Ag, rhombohedral Bi, bcc Mo and O₂ molecules.", "Our list of phases has no other structure of this formula, so none was compared.", "r²SCAN puts Cu's and Ag's filled d levels too high, so such a compound's gap is typically 0.8 to 1.5 eV too narrow, and can close."], "structure": {"cell": {"a": 8.715, "b": 9.2, "c": 8.541, "beta": 118.55}, "sites": [["Ag", "4e", 0, 0.3027, 0.25], ["Bi", "4a", 0, 0, 0], ["Mo", "4e", 0, 0.6359, 0.25], ["O", "4e", 0, 0.0729, 0.25], ["O", "8f", 0.013, 0.2515, 0.5897], ["O", "8f", 0.187, 0.4785, 0.8541]], "relaxed_in": "r²SCAN", "before_relaxation": {"source": "a calculated one from the Alexandria database", "space_group": "C2/c", "cell": {"a": 8.825, "b": 9.285, "c": 8.658, "beta": 118.24}, "sites": [["Ag", "4e", 0, 0.3028, 0.25], ["Bi", "4a", 0, 0, 0], ["Mo", "4e", 0, 0.6359, 0.25], ["O", "4e", 0, 0.0723, 0.25], ["O", "8f", 0.0131, 0.2501, 0.5896], ["O", "8f", 0.1885, 0.4786, 0.854]]}}, "values": {"formation_energy_eV_per_atom": -1.408, "energy_above_hull_meV_per_atom": 148, "cohesive_energy_eV_per_atom": 4.53, "band_gap_eV": 0.92, "gap_is_direct": false, "least_direct_gap_eV": 0.97, "density_g_per_cm3": 5.44, "volume_Å3_per_atom": 18.8, "magnetic_order": "none", "formation_energy_with_spin_orbit_eV_per_atom": -1.343, "band_gap_with_spin_orbit_eV": 0.82, "least_direct_gap_with_spin_orbit_eV": 0.87, "dimensions_of_bonding": 3, "is_polar": false, "nearest_neighbours_Å": {"Mo–O": 1.76, "Ag–O": 2.11, "Bi–O": 2.24}, "neighbours": {"Ag": "5 O (1 at 2.11, 2 at 2.47 and 2 at 2.89 Å)", "Bi": "6 O (2 at 2.24, 2 at 2.40 and 2 at 2.42 Å) [BiO₆ octahedron]", "Mo": "4 O (2 at 1.76 and 2 at 1.78 Å) [MoO₄ tetrahedron]", "O1": "1 Ag at 2.11 Å and 2 Bi at 2.24 Å", "O2": "1 Mo at 1.76 Å, 1 Bi at 2.42 Å (Mo–O–Bi 143°) and 1 Ag at 2.89 Å", "O3": "1 Mo at 1.78 Å, 1 Bi at 2.40 Å and 1 Ag at 2.47 Å"}, "shortest_distances_of_other_pairs_Å": {"Ag–Mo": 3.07, "Ag–Bi": 3.51, "Bi–Mo": 3.97}, "lowest_mixture_of_other_formulas": [{"formula": "Bi2MoO6", "space_group": "Pca2_1", "share_of_atoms": 0.562, "formation_energy_eV_per_atom": -1.745, "structure_is_from": "the Materials Project"}, {"formula": "Ag2MoO4", "space_group": "Fd-3m", "share_of_atoms": 0.438, "formation_energy_eV_per_atom": -1.314, "structure_is_from": "the Materials Project"}], "energy_above_that_mixture_meV_per_atom": 148}, "notes_on_the_results": {"notes": ["Through its 5 O, Ag shares edges with 2 Bi and 1 Mo, and corners with 2 Bi and 2 Mo. Through its 6 O, Bi shares edges with 2 Ag, and corners with 2 Ag, 2 Bi (Bi–O–Bi 145°) and 4 Mo. Through its 4 O, Mo shares an edge with 1 Ag, and corners with 2 Ag and 4 Bi.", "No lower state came from starting with parallel or opposed spins.", "The band gap is indirect, from the zone-boundary point k = (0.5, 0.5, 0) to Γ. The least direct gap lies at Γ. Here k is in the reciprocal axes of the conventional cell."]}, "run_times": {"relaxation_and_ground_state": ["The learned potential PET-MAD, first guess at the structure, which DFT may not use (16 atoms): 10 s on 4 vCPUs (AMD EPYC).", "r²SCAN single point, 4 runs (16 atoms): from 11 s (45 k-points, light settings) to 26 s (45 k-points, spin-polarised, light settings) on 4 vCPUs (AMD EPYC), summing to 64 s.", "r²SCAN single point, 2 runs (16 atoms): 9 s (144 k-points) and 12 s (192 k-points) on 16 vCPUs (AMD EPYC).", "r²SCAN relaxation (16 atoms, 64 k-points, 6 steps): 12 s on 16 vCPUs (AMD EPYC).", "r²SCAN single point with band energies, 2 runs (16 atoms, 100 k-points): 5 s (bands at 43 k-points) and 10 s (bands at 129 k-points) on 16 vCPUs (AMD EPYC).", "r²SCAN+SOC single point with band energies (16 atoms, 45 k-points, bands at 11 k-points): 16 s on 16 vCPUs (AMD EPYC).", "Together these used 22 vCPU-minutes."]}}